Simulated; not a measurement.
{"formula": "BaLaAuTe2S", "space_group": "Cmcm", "property": "infrared spectrum", "method": {"name": "r²SCAN+rVV10, from the harmonic vibrations at Γ and the Born charges, with the response to a field in r²SCAN", "program": "dft", "known_error": "In our tests of r²SCAN on 200 measured infrared and Raman lines of 41 crystals, half of the frequencies were within 1.6% and nine in ten within 7%, soft ones worst, but no intensity was compared with a measurement."}, "notes": ["By symmetry, the optical modes are 5Ag + 4B1g + B2g + 5B3g, seen in Raman spectra alone; 6B1u + 6B2u + 4B3u, seen in infrared spectra alone; and 2Au, seen in neither.", "Only a few kinds of bond are examined in naming a mode's motion, so it may also stretch others.", "The lines are at their harmonic, transverse frequencies, and a negative one is imaginary. Stability away from Γ wasn't calculated. Intensities are areas, averaged over directions and for a mole of the formula as it's written. A relative one has the largest as 100, and is null where symmetry forbids the line. Brackets give the direction of the field that is absorbed. Only the main shares of the kinetic energy are given.", "The values leave out spin–orbit coupling.", "The remaining notes are on the crystal's structure and ground state.", "Without spin–orbit coupling, a narrow gap in r²SCAN+rVV10 of a compound of Sb, Te, Hg or Tl can be too wide as well as too narrow."], "caution": "Some of these results are doubtful; see the notes after them.", "values": {"infrared_active_lines": 16, "strongest_line_cm-1": null, "as_calculated_for_the_unstable_structure": {"strongest_line_cm-1": 198, "its_intensity_km_per_mol": 390, "total_intensity_km_per_mol": 1552, "highest_polar_longitudinal_frequency_cm-1": 235, "lines": [{"frequency_cm-1": -21, "symmetry": "B3u (∥ a)", "relative_intensity": 2, "raman_active": false, "kinetic_energy": "Au 73%, Te 16%"}, {"frequency_cm-1": -15, "symmetry": "B1g", "relative_intensity": null, "raman_active": true, "kinetic_energy": "Au 98%"}, {"frequency_cm-1": 45, "symmetry": "B3g", "relative_intensity": null, "raman_active": true, "kinetic_energy": "Au 82%"}, {"frequency_cm-1": 47, "symmetry": "Ag", "relative_intensity": null, "raman_active": true, "kinetic_energy": "Au 83%"}, {"frequency_cm-1": 48, "symmetry": "Au", "relative_intensity": null, "raman_active": false, "kinetic_energy": "Te 67%, La 33%"}, {"frequency_cm-1": 51, "symmetry": "B1u (∥ c)", "relative_intensity": 0, "raman_active": false, "kinetic_energy": "Te 45%, Au 32%"}, {"frequency_cm-1": 55, "symmetry": "B2u (∥ b)", "relative_intensity": 0, "raman_active": false, "kinetic_energy": "Au 59%, Te 17%"}, {"frequency_cm-1": 59, "symmetry": "B1g", "relative_intensity": null, "raman_active": true, "kinetic_energy": "Ba 74%, Te 22%"}, {"frequency_cm-1": 63, "symmetry": "B1u (∥ c)", "relative_intensity": 1, "raman_active": false, "kinetic_energy": "La 65%, Au 21%"}, {"frequency_cm-1": 72, "symmetry": "Ag", "relative_intensity": null, "raman_active": true, "kinetic_energy": "Ba 85%"}, {"frequency_cm-1": 79, "symmetry": "B3u (∥ a)", "relative_intensity": 2, "raman_active": false, "kinetic_energy": "Ba 72%, La 19%"}, {"frequency_cm-1": 82, "symmetry": "B3g", "relative_intensity": null, "raman_active": true, "kinetic_energy": "Ba 66%, Te 31%"}, {"frequency_cm-1": 85, "symmetry": "B1u (∥ c)", "relative_intensity": 0, "raman_active": false, "kinetic_energy": "Ba 53%, La 26%"}, {"frequency_cm-1": 89, "symmetry": "B2g", "relative_intensity": null, "raman_active": true, "kinetic_energy": "Te 100%"}, {"frequency_cm-1": 89, "symmetry": "B2u (∥ b)", "relative_intensity": 20, "raman_active": false, "kinetic_energy": "Ba 58%, Te 28%"}, {"frequency_cm-1": 98, "symmetry": "B1g", "relative_intensity": null, "raman_active": true, "kinetic_energy": "Te 76%, Ba 23%"}, {"frequency_cm-1": 103, "symmetry": "B3g", "relative_intensity": null, "raman_active": true, "kinetic_energy": "Te 68%, Ba 28%"}, {"frequency_cm-1": 107, "symmetry": "B2u (∥ b)", "relative_intensity": 12, "raman_active": false, "kinetic_energy": "La 47%, Te 34%"}, {"frequency_cm-1": 113, "symmetry": "Au", "relative_intensity": null, "raman_active": false, "kinetic_energy": "La 67%, Te 33%"}, {"frequency_cm-1": 114, "symmetry": "B1u (∥ c)", "relative_intensity": 54, "raman_active": false, "kinetic_energy": "Te 62%, Ba 18%", "motion": "stretches Au–Te"}, {"frequency_cm-1": 115, "symmetry": "Ag", "relative_intensity": null, "raman_active": true, "kinetic_energy": "Te 89%"}, {"frequency_cm-1": 116, "symmetry": "B3u (∥ a)", "relative_intensity": 49, "raman_active": false, "kinetic_energy": "La 55%, Te 41%"}, {"frequency_cm-1": 133, "symmetry": "B3g", "relative_intensity": null, "raman_active": true, "kinetic_energy": "Te 86%", "motion": "stretches Au–Te"}, {"frequency_cm-1": 134, "symmetry": "Ag", "relative_intensity": null, "raman_active": true, "kinetic_energy": "Te 81%", "motion": "stretches Au–Te"}, {"frequency_cm-1": 139, "symmetry": "B2u (∥ b)", "relative_intensity": 0, "raman_active": false, "kinetic_energy": "Te 51%, La 34%", "motion": "stretches Au–Te"}, {"frequency_cm-1": 143, "symmetry": "B1u (∥ c)", "relative_intensity": 3, "raman_active": false, "kinetic_energy": "La 57%, Te 39%"}, {"frequency_cm-1": 149, "symmetry": "B2u (∥ b)", "relative_intensity": 30, "raman_active": false, "kinetic_energy": "La 65%, Te 34%"}, {"frequency_cm-1": 173, "symmetry": "B1g", "relative_intensity": null, "raman_active": true, "kinetic_energy": "S 97%", "motion": "stretches Au–S"}, {"frequency_cm-1": 177, "symmetry": "B3u (∥ a)", "relative_intensity": 83, "raman_active": false, "kinetic_energy": "S 94%", "motion": "stretches Au–S"}, {"frequency_cm-1": 198, "symmetry": "B1u (∥ c)", "relative_intensity": 100, "raman_active": false, "kinetic_energy": "S 86%"}, {"frequency_cm-1": 200, "symmetry": "B2u (∥ b)", "relative_intensity": 41, "raman_active": false, "kinetic_energy": "S 90%"}, {"frequency_cm-1": 200, "symmetry": "Ag", "relative_intensity": null, "raman_active": true, "kinetic_energy": "S 92%"}, {"frequency_cm-1": 245, "symmetry": "B3g", "relative_intensity": null, "raman_active": true, "kinetic_energy": "S 98%"}]}}, "structure": {"cell": {"a": 4.458, "b": 14.866, "c": 10.985}, "sites": [["Ba", "4c", 0, 0.2761, 0.25], ["La", "4a", 0, 0, 0], ["Au", "4c", 0, 0.5256, 0.25], ["Te", "8f", 0, 0.3507, 0.5624], ["S", "4c", 0, 0.931, 0.25]], "relaxed_in": "r²SCAN+rVV10", "starting_structure": "a calculated one from the Open Quantum Materials Database"}, "ground_state": {"method": "r²SCAN+rVV10", "program": "dft", "energy_above_hull_meV_per_atom": 52, "magnetic_order": "none"}, "notes_on_the_results": {"notes": ["The second strongest line, at 177 cm⁻¹, is 83% as strong as the strongest, so a small error could make them change places. No line or strength counts as a value, since the structure is unstable.", "The Born charges, as means over directions and each element's atoms, are 2.96 for Ba, 3.77 for La, 0.82 for Au, −2.33 for Te and −2.89 for S. A line's dipole needn't follow from the mean Born charges, since their principal values run from 2.41 to 4.66 for La, from 0.55 to 1.12 for Au and from −3.39 to −2.33 for S.", "An imaginary frequency means that in r²SCAN+rVV10 the crystal would distort along that vibration. Moving the atoms along the vibration at 21i cm⁻¹ would lower the space group to Ama2."]}, "run_times": {"this_property": ["r²SCAN+rVV10 finite-difference Γ-point phonons with their ground state, 2 runs (12 atoms): 4.0 min (80 k-points) and 8.2 min (288 k-points) on 16 vCPUs (Intel Xeon).", "r²SCAN DFPT permittivity and Born charges with their ground state (12 atoms, 80 k-points, further k-points of its own for the field's response): 66 s on 16 vCPUs (AMD EPYC).", "Together these used 3.5 vCPU-hours."]}}